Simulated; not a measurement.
{"formula": "MgSiP2", "space_group": "I-42d", "property": "relaxed structure and ground state", "method": {"name": "r²SCAN+D3", "program": "dft", "in_general": "The crystal is relaxed with density functional theory in a plane-wave PAW code, using r²SCAN+D3, with spin. That is r²SCAN, a meta-GGA functional, with the D3(BJ) correction for dispersion forces. DFT starts from a learned potential's guess (PET-MAD or PET-OMat) where that lies near the starting structure, and from the starting structure too where the guess goes far. A few collinear magnetic orders are tried wherever a moment survives, and the relaxation keeps the starting symmetry unless such an order lowers it. All this is at 0 K, for perfectly ordered crystals, without zero-point energy, spin–orbit coupling or a Hubbard U. D3 adds an attraction between pairs of atoms, whose strength goes by their elements and their numbers of neighbours. It is used with Becke–Johnson damping and without its three-body term. D4 has one, but its pair terms differ too, since they depend on charges and have other fitted numbers. In the binding between layers, chains or molecules, that difference outweighed the triples in about half of 38 crystals that we compared. For some elements the pairs' strength can change abruptly with the number of neighbours, which put steps of up to 75 meV per atom in the energies of their measured crystals as we scaled the cells. Such steps turned up with Cr, Mn, Fe, Co, Ni, Ge, Mo, Tc, Ru, Pd, In, Sn, W, Re, Tl and Pb, though seldom with some of them."}, "values": {"volume_Å3_per_atom": 20.55, "density_g_per_cm3": 2.31, "formation_energy_eV_per_atom": -0.525, "band_gap_eV": 1.57, "least_direct_gap_eV": 1.57, "magnetic_order": "none"}, "structure": {"cell": {"a": 5.699, "c": 10.123}, "sites": [["Mg", "4a", 0, 0, 0], ["Si", "4b", 0, 0, 0.5], ["P", "8d", 0.2921, 0.25, 0.125]], "relaxed_in": "r²SCAN+D3", "starting_structure": "a calculated one from the Open Quantum Materials Database", "before_relaxation": {"space_group": "I-42d", "cell": {"a": 5.737, "c": 10.253}, "sites": [["Mg", "4a", 0, 0, 0], ["Si", "4b", 0, 0, 0.5], ["P", "8d", 0.2911, 0.25, 0.125]]}}, "notes_on_the_results": {"notes": ["Relaxed MgSiP₂: space group I-42d, 8 atoms in the primitive cell, 20.55 Å³ per atom, 2.31 g/cm³", "Neighbours: Mg has 4 P at 2.53 Å [MgP₄ tetrahedron, angles 104 to 120°]. Si has 4 P at 2.24 Å [SiP₄ tetrahedron]. P has 2 Si at 2.24 Å (116° apart) and 2 Mg at 2.53 Å. The shortest Mg–Mg distance is 3.81 Å, Mg–Si 3.81 Å and Si–Si 3.81 Å.", "Formation energy: −0.525 eV per atom, from hcp Mg (space group P6_3/mmc), Si (space group Fd-3m) and black P (space group Cmce; measured enthalpies start from red P or else from white P, which lies higher).", "Magnetism: no moments survive from a start with parallel spins.", "Band gap (r²SCAN+D3): 1.57 eV, direct, at Γ."]}, "run_times": {"this_calculation": ["r²SCAN+D3 single point, 2 runs (8 atoms): 12 s (245 k-points) and 26 s (75 k-points, spin-polarised) on 4 vCPUs (Intel Xeon).", "r²SCAN+D3 relaxation (8 atoms, 75 k-points, 4 steps): 28 s on 4 vCPUs (Intel Xeon).", "r²SCAN+D3 single point with band energies, 2 runs (8 atoms, 75 k-points): 9 s (bands at 3 k-points) and 15 s (bands at 50 k-points) on 4 vCPUs (Intel Xeon).", "s-dftd3, D3 dispersion energies at several volumes (8 atoms): 1 s on 4 vCPUs (AMD EPYC).", "Together these used 6.1 vCPU-minutes."]}}